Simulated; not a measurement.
{"series": "Binding of C₇H₆N₂, to give M(II) with 1 × benzimidazole, at a net charge of +2", "what_changes": "the element M", "about": "These values are gathered from the members' own records, and the series may have further members that aren't given here. A pair of members is compared in the methods that have both. The methods disagree on it if two put it in opposite orders, each by more than any stated margin, and it's otherwise too close to tell if one is within that margin. Signs are counted likewise. A percentage is null where the mean size is within the margin. Agreement between methods doesn't show that they're right.", "quantities": [{"quantity": "log₁₀ K of binding, with 12 outer waters", "methods_and_checks": ["Single points in def2-TZVPD and SMD water, with any CCSD(T) in a local approximation (DLPNO) and near its basis limit, on B3LYP-D4's structures and vibrations of the lowest forms that a learned potential proposed, at 25 °C. Any CCSD(T) has ωB97M-V's outer waters. All methods share their arrangements, which scatter by about 6 kJ/mol a solute, so small differences between members may be chance. Against 553 binding constants that were measured, or follow from measured constants, ωB97M-V's values with 12 outer waters were 2.5 powers of ten off on average (50% of their mean size), with a mean error of +1.8. The other methods' average misses were: PBE0-D3(BJ) 3.3, r²SCAN-D4 2.9, CCSD(T) 2.5 (on 131). Between like-charged cases that differ only in the ion or the ligand, the 2741 changes were off by 67% of their measured mean size, and 92% of the 1754 of a power of ten or more had the right sign. Within one oxidation state, the 2708 changes were off by 67% of their measured mean size, and 92% of the 1736 of a power of ten or more had the right sign. The check of ωB97M-V, whose marks were 2 powers of ten, 50% and 85%, was missed."], "members": [{"member": "Co", "note": "[Co(H₂O)₆]²⁺ + C₇H₆N₂ ⇌ [Co(C₇H₆N₂)(H₂O)₅]²⁺ + H₂O.", "ωB97M-V": 4.5, "PBE0-D3(BJ)": 3.8, "r²SCAN-D4": 3.6}, {"member": "Ni", "note": "[Ni(H₂O)₆]²⁺ + C₇H₆N₂ ⇌ [Ni(C₇H₆N₂)(H₂O)₅]²⁺ + H₂O.", "ωB97M-V": 4.6, "PBE0-D3(BJ)": 4.4, "r²SCAN-D4": 4.4}, {"member": "Cu", "note": "[Cu(H₂O)₆]²⁺ + C₇H₆N₂ ⇌ [Cu(C₇H₆N₂)(H₂O)₅]²⁺ + H₂O.", "ωB97M-V": 6.0, "PBE0-D3(BJ)": 5.6, "r²SCAN-D4": 5.7}, {"member": "Zn", "note": "[Zn(H₂O)₆]²⁺ + C₇H₆N₂ ⇌ [Zn(C₇H₆N₂)(H₂O)₅]²⁺ + H₂O.", "ωB97M-V": 5.3, "PBE0-D3(BJ)": 5.0, "r²SCAN-D4": 4.8}], "agreement": {"margin": 0.5, "all methods": {"on_each_member's_sign": {"agree": 4, "disagree": 0}, "on_each_pair's_order": {"agree": 4, "disagree": 0, "too_close_to_tell": 2}}, "PBE0-D3(BJ) against ωB97M-V": {"on_each_member's_sign": {"agree": 4, "disagree": 0}, "on_each_pair's_order": {"agree": 5, "disagree": 0, "too_close_to_tell": 1}, "mean_difference": -0.4, "mean_absolute_difference_as_percent_of_the_mean_size": 7.8, "mean_absolute_difference_in_changes_between_members_as_percent_of_their_mean_size": 30.8}, "r²SCAN-D4 against ωB97M-V": {"on_each_member's_sign": {"agree": 4, "disagree": 0}, "on_each_pair's_order": {"agree": 4, "disagree": 0, "too_close_to_tell": 2}, "mean_difference": -0.475, "mean_absolute_difference_as_percent_of_the_mean_size": 9.3, "mean_absolute_difference_in_changes_between_members_as_percent_of_their_mean_size": 44.2}}}, {"quantity": "log₁₀ K of binding, with no outer waters", "methods_and_checks": ["Single points in def2-TZVPD and SMD water, with any CCSD(T) in a local approximation (DLPNO) and near its basis limit, on B3LYP-D4's structures and vibrations of the lowest forms that a learned potential proposed, at 25 °C. Each species' form was chosen by ωB97M-V, allowing for outer waters, and so needn't be its lowest without them, or in another method. Against 553 binding constants that were measured, or follow from measured constants, ωB97M-V's values with no outer waters were 9.3 powers of ten off on average (185% of their mean size), with a mean error of +9.3. The other methods' average misses were: PBE0-D3(BJ) 10.0, r²SCAN-D4 10.1, LC-ωPBE-D3(BJ) 10.4, CCSD(T) 9.1 (on 188). Between like-charged cases that differ only in the ion or the ligand, the 2741 changes were off by 121% of their measured mean size, and 93% of the 1754 of a power of ten or more had the right sign. Within one oxidation state, the 2708 changes were off by 120% of their measured mean size, and 93% of the 1736 of a power of ten or more had the right sign. The check of ωB97M-V, whose marks were 2 powers of ten, 50% and 85%, was missed."], "members": [{"member": "Co", "note": "[Co(H₂O)₆]²⁺ + C₇H₆N₂ ⇌ [Co(C₇H₆N₂)(H₂O)₅]²⁺ + H₂O.", "ωB97M-V": 1.9, "PBE0-D3(BJ)": 2.3, "r²SCAN-D4": 2.1, "LC-ωPBE-D3(BJ)": 3.1}, {"member": "Ni", "note": "[Ni(H₂O)₆]²⁺ + C₇H₆N₂ ⇌ [Ni(C₇H₆N₂)(H₂O)₅]²⁺ + H₂O.", "ωB97M-V": 3.7, "PBE0-D3(BJ)": 4.3, "r²SCAN-D4": 3.9, "LC-ωPBE-D3(BJ)": 5.3}, {"member": "Cu", "note": "[Cu(H₂O)₆]²⁺ + C₇H₆N₂ ⇌ [Cu(C₇H₆N₂)(H₂O)₅]²⁺ + H₂O.", "ωB97M-V": 4.9, "PBE0-D3(BJ)": 5.5, "r²SCAN-D4": 5.4, "LC-ωPBE-D3(BJ)": 6.7}, {"member": "Zn", "note": "[Zn(H₂O)₆]²⁺ + C₇H₆N₂ ⇌ [Zn(C₇H₆N₂)(H₂O)₅]²⁺ + H₂O.", "ωB97M-V": 2.3, "PBE0-D3(BJ)": 2.7, "r²SCAN-D4": 2.1, "LC-ωPBE-D3(BJ)": 3.5}], "agreement": {"margin": 0.5, "all methods": {"on_each_member's_sign": {"agree": 4, "disagree": 0}, "on_each_pair's_order": {"agree": 5, "disagree": 0, "too_close_to_tell": 1}}, "PBE0-D3(BJ) against ωB97M-V": {"on_each_member's_sign": {"agree": 4, "disagree": 0}, "on_each_pair's_order": {"agree": 5, "disagree": 0, "too_close_to_tell": 1}, "mean_difference": 0.5, "mean_absolute_difference_as_percent_of_the_mean_size": 15.6, "mean_absolute_difference_in_changes_between_members_as_percent_of_their_mean_size": 7.7}, "r²SCAN-D4 against ωB97M-V": {"on_each_member's_sign": {"agree": 4, "disagree": 0}, "on_each_pair's_order": {"agree": 5, "disagree": 0, "too_close_to_tell": 1}, "mean_difference": 0.175, "mean_absolute_difference_as_percent_of_the_mean_size": 8.6, "mean_absolute_difference_in_changes_between_members_as_percent_of_their_mean_size": 20.2}, "LC-ωPBE-D3(BJ) against ωB97M-V": {"on_each_member's_sign": {"agree": 4, "disagree": 0}, "on_each_pair's_order": {"agree": 5, "disagree": 0, "too_close_to_tell": 1}, "mean_difference": 1.45, "mean_absolute_difference_as_percent_of_the_mean_size": 45.3, "mean_absolute_difference_in_changes_between_members_as_percent_of_their_mean_size": 21.2}}}, {"quantity": "the product's shortest bond from the centre to that ligand, in Å", "methods_and_checks": ["B3LYP-D4 in C-PCM water, with no outer waters. Each species' form was chosen by ωB97M-V, allowing for outer waters, and so needn't be its lowest without them, or in another method."], "members": [{"member": "Co", "note": "In [Co(C₇H₆N₂)(H₂O)₅]²⁺.", "B3LYP-D4": 2.072}, {"member": "Ni", "note": "In [Ni(C₇H₆N₂)(H₂O)₅]²⁺.", "B3LYP-D4": 2.039}, {"member": "Cu", "note": "In [Cu(C₇H₆N₂)(H₂O)₅]²⁺.", "B3LYP-D4": 1.958}, {"member": "Zn", "note": "In [Zn(C₇H₆N₂)(H₂O)₅]²⁺.", "B3LYP-D4": 2.053}]}]}